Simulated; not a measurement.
{"formula": "Cs2YZn3F12", "space_group": "R-3m", "property": "plasma frequency and Fermi velocity", "method": {"name": "r²SCAN", "program": "The DFT code and BoltzTraP2 26.3.1", "known_error": "In our tests on 28 metals, its plasma frequencies missed the measured ones by 13% in the median and were mostly too high, most of all in the magnets Fe and FeSn, at 1.7 and 2.6 times the measured."}, "notes": ["BoltzTraP2 interpolated the bands from 198 irreducible k-points. The sums over the Fermi surface are at 300 K, without spin–orbit coupling. The plasma frequency is Drude's, unscreened. All electrons are taken to have one mean free path λ, which isn't calculated. Correlations that make electrons heavier are left out."], "caution": "Some of these results are doubtful; see the notes after them.", "values": {"plasma_frequency_eV": 1.35, "rms_fermi_velocity_1e5_m_per_s": 2.47, "resistivity_times_mean_free_path_1e-16_ohm_m2": 67.4, "lowest_plasma_frequency_eV": 0.09, "highest_plasma_frequency_eV": 1.66, "resistivity_times_mean_free_path_along_best_axis_1e-16_ohm_m2": 45.1, "resistivity_times_mean_free_path_along_worst_axis_1e-16_ohm_m2": null}, "structure": {"cell": {"a": 7.365, "c": 19}, "sites": [["Cs", "6c", 0, 0, 0.3872], ["Y", "3a", 0, 0, 0], ["Zn", "9d", 0.5, 0, 0.5], ["F", "18h", 0.1285, 0.8715, 0.1759], ["F", "18h", 0.1453, 0.8547, 0.9401]], "relaxed_in": "r²SCAN", "starting_structure": "a calculated one from the Alexandria database"}, "ground_state": {"method": "r²SCAN", "program": "dft", "energy_above_hull_meV_per_atom": 20, "magnetic_order": "none"}, "notes_on_the_results": {"notes": ["The plasma frequency is 1.66 eV in the ab plane and 0.09 along c, with a root mean square of 1.35. On their own k-mesh, these sums have 0.19 states per eV and atom at the Fermi level.", "The resistivity times λ is 45.1 × 10⁻¹⁶ Ω m² in the ab plane and 9500 along c, with a harmonic mean of 67.4. A product of over 999 isn't given as a value, since it is only rough, and the k-mesh's noise can make it far too low.", "A plasma frequency under 0.2 eV may be mostly the k-mesh's noise.", "The remaining notes are on the crystal's structure and ground state.", "The ground state's Fermi level lies about 0.5 eV below a gap of about 5.6 eV, with 1 hole between them for every 18 atoms.", "By the formula's charges, its anions' p bands have holes, which r²SCAN tends to spread too far. A real crystal would probably trap those, on single anions or between two, and so have a gap."]}, "run_times": {"this_property": ["r²SCAN single point with band energies, 5 runs (18 atoms, 196 k-points): from 9 s (bands at 85 k-points) to 51 s (bands at 320 k-points) on 16 vCPUs, summing to 2.3 min.", "BoltzTraP2, band interpolation and Boltzmann transport, 3 runs (18 atoms, 3 bands): from 3 s (40 irreducible k-points) to 3 s (198 irreducible k-points) on 4 vCPUs (AMD EPYC), summing to 9 s.", "Together these used 37 vCPU-minutes."]}}